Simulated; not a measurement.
{"formula": "RbNaLiSb", "space_group": "R3m", "property": "band gap", "method": {"name": "HSE06, without phonons or spin–orbit coupling, but for the values that name the coupling", "program": "dft", "known_error": "In our tests on 27 semiconductors to which it gave under 1 eV, HSE06 missed the measured gap by 0.2 eV on average."}, "notes": ["The change that spin–orbit coupling makes to the gap is from HSE06 made self-consistent with it.", "In our tests on 16 gaps under 4 eV, HSE06 with the coupling was 0.2 eV narrower than measured on average, and it can be 1 eV narrower in an ionic crystal.", "Coordinates of k are in the reciprocal axes of the conventional cell."], "values": {"band_gap_eV": 0.68, "gap_type": "indirect", "valence_top_at": "zone-boundary point k = (0, 0, 1.5)", "conduction_bottom_at": "Γ", "least_direct_gap_eV": 0.72, "least_direct_gap_at": "Γ", "band_gap_with_spin_orbit_eV": 0.48, "least_direct_gap_with_spin_orbit_eV": 0.53}, "structure": {"cell": {"a": 5.046, "c": 19.037}, "sites": [["Rb", "3a", 0, 0, 0], ["Na", "3a", 0, 0, 0.1837], ["Li", "3a", 0, 0, 0.4653], ["Sb", "3a", 0, 0, 0.7971]], "relaxed_in": "r²SCAN+rVV10", "starting_structure": "a calculated one from the Alexandria database"}, "ground_state": {"method": "r²SCAN+rVV10", "program": "dft", "energy_above_hull_meV_per_atom": 59, "band_gap_eV": 0.45, "band_gap_with_spin_orbit_eV": 0.28, "magnetic_order": "none"}, "run_times": {"this_property": ["HSE06 single point with band energies, 2 runs (4 atoms, bands at 1 k-point): 5 s (128 k-points) and 7 s (36 k-points) on 16 vCPUs.", "HSE06+SOC single point with band energies (4 atoms, 36 k-points, bands at 1 k-point): 15 s on 16 vCPUs (AMD EPYC).", "Together these used 7.2 vCPU-minutes."]}}